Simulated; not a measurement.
{"formula": "SrBi3O4Cl3", "space_group": "I4mm", "property": "band gap", "method": {"name": "HSE06, without phonons or spin–orbit coupling, but for the values that name the coupling", "program": "dft", "known_error": "In our tests on 56 compounds of Tl, Pb or Bi, HSE06 without spin–orbit coupling missed the measured gap by 0.5 eV on average, and was usually too wide."}, "notes": ["The change that spin–orbit coupling makes to the gap is from HSE06 made self-consistent with it.", "In our tests on 16 gaps under 4 eV, HSE06 with the coupling was 0.2 eV narrower than measured on average, and it can be 1 eV narrower in an ionic crystal.", "Coordinates of k are in the reciprocal axes of the conventional cell."], "values": {"band_gap_eV": 1.73, "gap_type": "indirect", "valence_top_at": "zone-boundary point k = (0.5, 0.5, 0)", "conduction_bottom_at": "zone-boundary point k = (0, 0, 1)", "least_direct_gap_eV": 2.2, "least_direct_gap_at": "zone-boundary point k = (0, 0, 1)", "band_gap_with_spin_orbit_eV": 1.55, "least_direct_gap_with_spin_orbit_eV": 1.95}, "structure": {"cell": {"a": 3.923, "c": 26.856}, "sites": [["Sr", "2a", 0, 0, 0], ["Bi", "2a", 0, 0, 0.2617], ["Bi", "2a", 0, 0, 0.4076], ["Bi", "2a", 0, 0, 0.6693], ["O", "4b", 0, 0.5, 0.2176], ["O", "4b", 0, 0.5, 0.4438], ["Cl", "2a", 0, 0, 0.1251], ["Cl", "2a", 0, 0, 0.5485], ["Cl", "2a", 0, 0, 0.8173]], "relaxed_in": "r²SCAN+rVV10", "starting_structure": "a calculated one from the Materials Project"}, "ground_state": {"method": "r²SCAN+rVV10", "program": "dft", "energy_above_hull_meV_per_atom": 23, "band_gap_eV": 0.84, "band_gap_with_spin_orbit_eV": 0.66, "magnetic_order": "none"}, "run_times": {"this_property": ["HSE06 single point with band energies, 2 runs (11 atoms): 8 s (25 k-points, bands at 3 k-points) and 43 s (81 k-points, bands at 6 k-points) on 16 vCPUs.", "HSE06+SOC single point with band energies (11 atoms, 25 k-points, bands at 3 k-points): 2.8 min on 16 vCPUs (Intel Xeon).", "Together these used 58 vCPU-minutes."]}}